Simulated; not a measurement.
{"formula": "C7H9N2NaO6", "space_group": "P-1", "property": "one free layer's structure and bands, and the energy to peel it off the crystal", "method": {"name": "r²SCAN+rVV10, with HSE06 for the gap that is marked so", "program": "dft", "known_error": "In our tests its exfoliation energies lay within the wide scatter of measurements for three crystals and 35% under the one measurement for a fourth, the gaps of 11 monolayers were on average a fifth narrower than tunnelling spectra give on a substrate (which itself narrows them), and the ionisation energies of three dichalcogenides were within 0.15 eV of the usual values on a substrate, so that with the narrow gaps their affinities came out 0.4 to 0.6 eV too large, while wide-gap BN's ionisation energy was 1.5 eV too small. Those tests were all without HSE06."}, "notes": ["Energies are for each Å² that the layer has in the crystal.", "The layers touch through hydrogen atoms and may be held by hydrogen bonds, which hold none of the crystals in our tests.", "Here k is in the reciprocal vectors of the layer's cell.", "The layer's values leave out spin–orbit coupling.", "The shortest contact between the crystal's layers is O–H.", "The layer was relaxed with about 14 Å of vacuum between its images, keeping its symmetry, and wasn't tested for distortions or unstable vibrations.", "The space group and the ground state are the bulk crystal's, as are the sizes of the errors in the later notes, though their warnings about the method hold for the layer too.", "The remaining notes are on the crystal's structure and ground state.", "The gap in r²SCAN+rVV10 is typically 20 to 30% too narrow, by our tests."], "caution": "Some of these results are doubtful; see the notes after them.", "structure": {"free_layer": {"layer_group_in_its_standard_setting": "p-1", "cell": {"a": 6.17, "b": 11.593, "gamma": 106.42}, "columns": ["element", "x", "y", "height_Å"], "atoms": [["Na", 0.767, 0.5245, -0.535], ["Na", 0.233, 0.4755, 0.535], ["C", 0.2174, 0.977, -2.579], ["C", 0.2715, 0.101, -2.561], ["C", 0.3698, 0.3014, -1.467], ["C", 0.3152, 0.1674, -1.376], ["C", 0.2002, 0.9191, -1.345], ["C", 0.24, 0.9798, -0.142], ["C", 0.3035, 0.1066, -0.132], ["C", 0.6965, 0.8934, 0.132], ["C", 0.76, 0.0202, 0.142], ["C", 0.7998, 0.0809, 1.345], ["C", 0.6848, 0.8326, 1.376], ["C", 0.6302, 0.6986, 1.467], ["C", 0.7285, 0.899, 2.561], ["C", 0.7826, 0.023, 2.579], ["O", 0.3321, 0.3464, -2.563], ["O", 0.6121, 0.5757, -2.538], ["O", 0.1334, 0.7354, -2.395], ["O", 0.0796, 0.4913, -1.619], ["O", 0.4491, 0.3627, -0.441], ["O", 0.0816, 0.7358, -0.254], ["O", 0.9184, 0.2642, 0.254], ["O", 0.5509, 0.6373, 0.441], ["O", 0.9204, 0.5087, 1.619], ["O", 0.8666, 0.2646, 2.395], ["O", 0.3879, 0.4243, 2.538], ["O", 0.6679, 0.6536, 2.563], ["N", 0.1343, 0.7884, -1.323], ["N", 0.6554, 0.8346, -1.05], ["N", 0.3446, 0.1654, 1.05], ["N", 0.8657, 0.2116, 1.323], ["H", 0.1847, 0.9256, -3.494], ["H", 0.2811, 0.1513, -3.481], ["H", 0.712, 0.5882, -3.295], ["H", 0.5091, 0.4937, -2.648], ["H", 0.1514, 0.4376, -2.087], ["H", 0.1375, 0.5695, -2.036], ["H", 0.6602, 0.8813, -1.901], ["H", 0.5987, 0.7435, -1.045], ["H", 0.777, 0.0701, -0.785], ["H", 0.223, 0.9299, 0.785], ["H", 0.4013, 0.2565, 1.045], ["H", 0.3398, 0.1187, 1.901], ["H", 0.8625, 0.4305, 2.036], ["H", 0.8486, 0.5624, 2.087], ["H", 0.4909, 0.5063, 2.648], ["H", 0.288, 0.4118, 3.295], ["H", 0.7189, 0.8487, 3.481], ["H", 0.8153, 0.0743, 3.494]], "relaxed_in": "r²SCAN+rVV10"}, "bulk_crystal": {"cell": {"a": 6.45, "b": 6.84, "c": 11.637, "alpha": 74.85, "beta": 85.62, "gamma": 66.86}, "sites": [["Na", "2i", 0.2262, 0.0805, 0.4406], ["C", "2i", 0.2091, 0.2002, 0.9507], ["C", "2i", 0.2291, 0.0363, 0.053], ["C", "2i", 0.2475, 0.1495, 0.8397], ["C", "2i", 0.2831, 0.8182, 0.0526], ["C", "2i", 0.3053, 0.9286, 0.8367], ["C", "2i", 0.3182, 0.7702, 0.9429], ["C", "2i", 0.3674, 0.8538, 0.7242], ["O", "2i", 0.1376, 0.2894, 0.1668], ["O", "2i", 0.163, 0.7546, 0.5199], ["O", "2i", 0.2118, 0.95, 0.2582], ["O", "2i", 0.2106, 0.4521, 0.3957], ["O", "2i", 0.3972, 0.6568, 0.7291], ["O", "2i", 0.3944, 0.985, 0.6314], ["N", "2i", 0.1903, 0.0962, 0.1665], ["N", "2i", 0.222, 0.3156, 0.7387], ["H", "2i", 0.0799, 0.535, 0.3407], ["H", "2i", 0.1628, 0.3678, 0.9557], ["H", "2i", 0.1914, 0.6388, 0.4785], ["H", "2i", 0.2659, 0.6922, 0.5892], ["H", "2i", 0.2468, 0.4468, 0.7506], ["H", "2i", 0.2988, 0.6935, 0.1345], ["H", "2i", 0.3004, 0.2579, 0.668], ["H", "2i", 0.3448, 0.435, 0.347], ["H", "2i", 0.3602, 0.6041, 0.9363]], "relaxed_in": "r²SCAN+rVV10", "starting_structure": "a measured one from the Crystallography Open Database"}}, "values": {"exfoliation_energy_meV_per_Å2": null, "exfoliation_energy_without_relaxing_the_layer_meV_per_Å2": 30.4, "layer_band_gap_eV": null, "layer_spacing_in_the_crystal_Å": 6.09, "shortest_contact_between_layers_Å": 1.75}, "ground_state": {"method": "r²SCAN+rVV10", "program": "dft", "energy_above_hull_meV_per_atom": 259, "magnetic_order": "none"}, "notes_on_the_results": {"notes": ["As the free layer relaxes it breaks or forms bonds (Na–O goes from 5.46 to 2.68 Å), so it's no longer the crystal's layer. The state of the free layer is in doubt, since its cell was still changing at our limit on its steps. So the relaxed layer's figures are unreliable, and none is given as a value. Its structure is given as its runs left it.", "The layer changes its shape when it's freed, with atoms moving by up to 2.3 Å.", "The layer's gap comes out indirect, with its valence top at k = (0, 0.5) and its conduction bottom at k = (0.5, 0), but by under 0.1 eV, too little for the method to settle.", "In HSE06, by the DFT code, at the same positions and without spin–orbit coupling, the layer's gap is 2.07 eV, direct or nearly so. The crystal's gap in HSE06 is 2.17 eV."]}, "run_times": {"this_property": ["r²SCAN+rVV10 single point, 2 runs (50 atoms): 11 s (40 k-points) and 12 s (8 k-points, cell with vacuum) on 16 vCPUs (AMD EPYC).", "r²SCAN+rVV10 relaxation in a fixed cell, 5 runs (50 atoms, 8 k-points, cell with vacuum): from 31 s (8 steps) to 74 s (21 steps) on 16 vCPUs (AMD EPYC), summing to 3.7 min.", "r²SCAN+rVV10 relaxation in a fixed cell, 8 runs (50 atoms): from 21 s (8 k-points, cell with vacuum, 10 steps) to 50 s (40 k-points, 16 steps) on 16 vCPUs (AMD EPYC), summing to 4.6 min.", "r²SCAN+rVV10 single point, 10 runs (50 atoms): from 10 s (40 k-points) to 13 s (8 k-points, cell with vacuum) on 16 vCPUs (AMD EPYC), summing to 1.9 min.", "r²SCAN+rVV10 single point with band energies, 2 runs (50 atoms, 8 k-points, cell with vacuum): 40 s (bands at 59 k-points) and 42 s (bands at 55 k-points) on 16 vCPUs (AMD EPYC).", "HSE06 single point with band energies, 2 runs (50 atoms): 26 s (40 k-points, bands at 1 k-point) and 32 s (6 k-points, bands at 2 k-points, cell with vacuum) on 32 vCPUs (AMD EPYC).", "Together these used 3.7 vCPU-hours."]}}